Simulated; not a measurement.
{"formula": "Na2CdRhF8", "space_group": "Cmmm", "property": "electric field gradients and quadrupole couplings", "method": {"name": "r²SCAN", "program": "dft", "known_error": "In our tests on 74 crystals, none a known magnet or with a U, 83 quadrupole couplings lay typically 10% from the measured ones, but small ones can be far off, and in four salts with nearly degenerate d orbitals Fe's Mössbauer splittings were mostly 1.6 to 3 times too large."}, "notes": ["The gradients are for atoms at rest. Vzz is the tensor's principal value of largest size. A coupling is the size of eQVzz/h, for the isotope's tabulated quadrupole moment Q (Stone, IAEA, INDC(NDS)-0833, 2021). A site's number counts its element's sites in the structure's order.", "The gradients are those of the magnetic state, whose order, uneven filling of the orbitals or slight distortion can give a site a gradient or an asymmetry that the structure's symmetry forbids. Where it makes a site's atoms differ, the largest is given. An NQR line leaves out the hyperfine field of that order, which would split it.", "The remaining notes are on the crystal's structure and ground state.", "r²SCAN can choose the wrong magnetic order, or give one to a crystal that really has none."], "caution": "Some of these results are doubtful; see the notes after them.", "values": {"sites": {"Na": {"Vzz_1e21_V_per_m2": 0.5, "asymmetry": 0.9, "Vzz_axis": "along b (towards a neighbouring F)", "isotope": "23Na", "quadrupole_coupling_size_MHz": 1.27, "highest_NQR_line_MHz": 0.714}, "Cd": {"Vzz_1e21_V_per_m2": -21.6, "asymmetry": 0.62}, "Rh": {"Vzz_1e21_V_per_m2": -21.4, "asymmetry": 0.18}, "F1": {"Vzz_1e21_V_per_m2": 7.7, "asymmetry": 0.04}, "F2": {"Vzz_1e21_V_per_m2": 16.0, "asymmetry": 0.43}, "F3": {"Vzz_1e21_V_per_m2": 16.4, "asymmetry": 0.16}}}, "structure": {"cell": {"a": 6.926, "b": 7.145, "c": 6.876}, "sites": [["Na", "4k", 0, 0, 0.2475], ["Cd", "2b", 0.5, 0, 0], ["Rh", "2c", 0.5, 0, 0.5], ["F", "4g", 0.2022, 0, 0], ["F", "4h", 0.2263, 0, 0.5], ["F", "8n", 0, 0.3175, 0.2926]], "relaxed_in": "r²SCAN", "starting_structure": "a calculated one from the Alexandria database"}, "ground_state": {"method": "r²SCAN", "program": "dft", "energy_above_hull_meV_per_atom": 53, "magnetic_order": "antiferromagnetic", "kind_of_order_is_decided_in_this_method": false}, "notes_on_the_results": {"notes": ["Where the asymmetry is near 1, Vzz's sign and axis say little.", "The remaining notes are on the crystal's structure and ground state.", "The crystal's relaxation began in space group P2/m with 12 atoms in the primitive cell, and ended within 0.03 Å of the higher symmetry of space group Cmmm.", "The magnetic order is undecided, since the lowest states are too close to rank with confidence.", "The gap depends on the order: in r²SCAN and on the same k-points, another state, with a net moment of 1.0 μB per formula unit, has a gap that is 0.12 eV narrower.", "Without a U, the gap in r²SCAN of a compound with moments on an open d shell can be several times too narrow.", "The ground state leaves out spin–orbit coupling, which is strong on Rh, and can change or remove the moments, and with them the order and any gap."]}, "run_times": {"this_property": ["r²SCAN single point with electric field gradients (24 atoms, 128 k-points, spin-polarised): 31 s on 16 vCPUs (Intel Xeon)."]}}